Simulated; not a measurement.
{"material": "amorphous Si₀.₉Al₀.₁O₁.₉₅ on InAs", "family": "amorphous insulators on silicon, germanium and other cubic channels", "design": {"channel": "InAs", "host": "Si", "guest": "Al", "share": 0.1, "nitrogen": 0}, "what": "one cell of amorphous Si₀.₉Al₀.₁O₁.₉₅", "formula": "Al4O78Si36", "method": "Quenched from the melt with the learned potential PET-MAD, which also gave the vibrations, and relaxed with its cell in r²SCAN (our DFT code). The gap with vibrations is from one snapshot, so its difference from the gap at rest is noisy. A gap is at Γ. It passes over one filled level for every 20 anions, and up to as many empty ones that are spread over fewer than ten atoms. The optical permittivity is from r²SCAN in VASP.", "check_against_measurements": {"summary": "This method failed its check, against internal photoemission from one group on 12 channels and photoemission from seven groups on silicon. Between channels, a change in the insulator's conduction edge over the channel's valence edge was 0.68 eV off (root mean square), where 0.5 was allowed and predicting no change gives 0.70. A change of insulator was 0.69 eV off for electrons, against 0.64, and 0.87 for holes, against 0.92. Without silica, both were about twice as far off as predicting no change. Against internal photoemission, the conduction edges of insulators other than silica lay 0.5 eV too low on silicon, on average, and 0.5 eV too high on germanium. Barriers for holes were 0.7 eV too high on average, and Al₂O₃'s and HfO₂'s on silicon 0.9 to 2.3 eV too high. Nine of the alloy channels weren't compared, SiGe among them. The channel's gap, which the barrier for electrons subtracts, is unchecked, as are the density, the permittivity and the bonds.", "properties": {}}, "caveats": ["By our own rule, a cell is partly crystallised if its cations' strongest Bragg peak is over half a perfect crystal's. Glassy ones have 0.15 to 0.4 of it, and some lie between.", "The hybrid's gaps of these glasses can miss those of real films by about 2 eV either way. Silica's is 9.9 eV against a measured 8.9 (Afanas'ev and Stesmans, 2000)."], "quench_ps": 13.8, "partly_crystallised": false, "density_g_cm3": 2.317, "optical_permittivity_zz": 2.212, "gap_ev": {"r2scan": 5.45, "hse06": 6.563, "dielectric_dependent_pbe0": 9.453, "dielectric_dependent_pbe0_with_vibrations": 8.879}, "cations": {"Al": {"anions_around": 4.0, "median_bond_angstrom": 1.753}, "Si": {"anions_around": 4.0, "median_bond_angstrom": 1.62}}, "largest_force_left_ev_angstrom": 0.035, "structure_from_learned_potential": {"lattice_angstrom": [[11.946, 0.0, 0.0], [0.0, 11.946, 0.0], [0.0, 0.0, 11.946]], "sites_fractional": [["O", 0.6511, 0.8832, 0.3936], ["Si", 0.0747, 0.7574, 0.6676], ["O", 0.3919, 0.0413, 0.9836], ["O", 0.7532, 0.3634, 0.224], ["Si", 0.5145, 0.554, 0.4132], ["O", 0.9993, 0.4681, 0.6948], ["Si", 0.679, 0.5467, 0.7795], ["O", 0.6062, 0.7517, 0.1795], ["O", 0.7167, 0.653, 0.8689], ["Al", 0.8293, 0.6134, 0.9792], ["O", 0.169, 0.9734, 0.0773], ["O", 0.1979, 0.1534, 0.901], ["O", 0.3556, 0.6169, 0.6825], ["O", 0.1788, 0.7725, 0.7594], ["O", 0.1498, 0.6598, 0.6017], ["O", 0.919, 0.2181, 0.3301], ["O", 0.0895, 0.8129, 0.1959], ["O", 0.8088, 0.3836, 0.4303], ["Si", 0.6253, 0.9272, 0.6763], ["Si", 0.0569, 0.0147, 0.6232], ["O", 0.1234, 0.1783, 0.3189], ["O", 0.4379, 0.795, 0.0575], ["O", 0.5713, 0.5807, 0.7071], ["O", 0.3757, 0.5642, 0.1238], ["O", 0.5478, 0.2298, 0.7023], ["Si", 0.5985, 0.1399, 0.7881], ["Si", 0.503, 0.1058, 0.0184], ["O", 0.8139, 0.2951, 0.0154], ["Si", 0.6205, 0.7838, 0.4881], ["Al", 0.5712, 0.0011, 0.3374], ["O", 0.5463, 0.6847, 0.4356], ["Si", 0.3389, 0.4458, 0.0646], ["O", 0.1184, 0.2805, 0.721], ["Al", 0.8049, 0.8455, 0.4119], ["Si", 0.7453, 0.4482, 0.3292], ["O", 0.4015, 0.5429, 0.3397], ["O", 0.1886, 0.9688, 0.3136], ["Si", 0.8769, 0.6615, 0.2358], ["O", 0.9206, 0.0637, 0.6682], ["Si", 0.8916, 0.1858, 0.0319], ["O", 0.7568, 0.9115, 0.1734], ["O", 0.1389, 0.6701, 0.0296], ["O", 0.7117, 0.002, 0.605], ["Si", 0.5535, 0.4621, 0.9694], ["O", 0.614, 0.3922, 0.0659], ["Si", 0.651, 0.7786, 0.8668], ["O", 0.2829, 0.105, 0.463], ["Si", 0.1125, 0.685, 0.1634], ["O", 0.4177, 0.2609, 0.5324], ["Si", 0.7083, 0.0382, 0.1496], ["Si", 0.342, 0.6172, 0.2442], ["O", 0.0037, 0.0238, 0.2238], ["O", 0.1759, 0.5691, 0.814], ["O", 0.5405, 0.5973, 0.989], ["O", 0.4271, 0.416, 0.9646], ["Si", 0.424, 0.274, 0.6664], ["Si", 0.48, 0.8127, 0.1858], ["O", 0.7979, 0.5031, 0.0585], ["O", 0.7952, 0.5318, 0.7146], ["O", 0.4795, 0.5015, 0.531], ["O", 0.7487, 0.7523, 0.5137], ["O", 0.8112, 0.178, 0.5149], ["Si", 0.3677, 0.2289, 0.185], ["O", 0.1429, 0.0648, 0.7108], ["O", 0.9873, 0.3084, 0.5357], ["O", 0.3937, 0.7403, 0.2594], ["O", 0.5566, 0.8451, 0.5929], ["O", 0.9309, 0.5845, 0.8827], ["O", 0.3234, 0.2046, 0.7249], ["O", 0.3362, 0.3598, 0.1645], ["Si", 0.1979, 0.178, 0.7706], ["Si", 0.8237, 0.0505, 0.5529], ["Si", 0.8689, 0.1572, 0.7816], ["O", 0.8143, 0.0953, 0.0914], ["O", 0.2657, 0.1591, 0.1386], ["O", 0.3322, 0.6559, 0.9206], ["O", 0.6964, 0.8257, 0.9832], ["O", 0.6694, 0.0846, 0.2681], ["O", 0.6965, 0.8481, 0.7626], ["Si", 0.9254, 0.5684, 0.7486], ["Si", 0.4036, 0.1638, 0.4376], ["O", 0.5573, 0.1721, 0.9108], ["Si", 0.2292, 0.6489, 0.7156], ["Si", 0.7129, 0.8015, 0.115], ["O", 0.2068, 0.627, 0.243], ["O", 0.9959, 0.619, 0.1903], ["O", 0.2218, 0.4719, 0.0022], ["O", 0.4182, 0.4049, 0.7083], ["O", 0.5181, 0.7629, 0.8606], ["O", 0.0779, 0.0558, 0.4975], ["O", 0.608, 0.0276, 0.0588], ["O", 0.8999, 0.2774, 0.7334], ["O", 0.9243, 0.1401, 0.9042], ["O", 0.6362, 0.4471, 0.8602], ["O", 0.3954, 0.2223, 0.3167], ["Si", 0.8855, 0.273, 0.4496], ["Si", 0.1711, 0.0758, 0.396], ["Al", 0.2528, 0.0785, 0.0178], ["Si", 0.4537, 0.5256, 0.6592], ["O", 0.5556, 0.015, 0.751], ["O", 0.9938, 0.2125, 0.1189], ["O", 0.4812, 0.1974, 0.1162], ["O", 0.4877, 0.9341, 0.2373], ["O", 0.6189, 0.4843, 0.362], ["O", 0.9596, 0.6914, 0.6987], ["O", 0.871, 0.9642, 0.4644], ["Si", 0.1167, 0.9465, 0.197], ["Si", 0.0095, 0.159, 0.2457], ["O", 0.8158, 0.7057, 0.1087], ["O", 0.7368, 0.1381, 0.7833], ["Si", 0.4516, 0.6998, 0.9637], ["Si", 0.7469, 0.3852, 0.091], ["Si", 0.2116, 0.5939, 0.9435], ["Si", 0.006, 0.3353, 0.6691], ["O", 0.0422, 0.8803, 0.6229], ["O", 0.8093, 0.5629, 0.2951], ["O", 0.5015, 0.0724, 0.4412], ["O", 0.874, 0.7705, 0.3104]]}, "structure_after_r2scan": {"lattice_angstrom": [[11.898, 0.209, 0.017], [0.209, 12.076, -0.285], [0.017, -0.285, 11.819]], "sites_fractional": [["O", 0.6449, 0.8816, 0.3943], ["Si", 0.0692, 0.7554, 0.6644], ["O", 0.3945, 0.0451, 0.9844], ["O", 0.7685, 0.3659, 0.2194], ["Si", 0.5171, 0.5556, 0.414], ["O", 0.0004, 0.4641, 0.6897], ["Si", 0.6808, 0.5429, 0.7764], ["O", 0.6088, 0.7578, 0.1771], ["O", 0.7166, 0.6502, 0.8673], ["Al", 0.8324, 0.6099, 0.9764], ["O", 0.1739, 0.9743, 0.0738], ["O", 0.1937, 0.1518, 0.9043], ["O", 0.3557, 0.6196, 0.6727], ["O", 0.1708, 0.7678, 0.7601], ["O", 0.1478, 0.6586, 0.593], ["O", 0.9072, 0.2078, 0.3327], ["O", 0.0877, 0.8149, 0.1852], ["O", 0.8047, 0.3833, 0.4336], ["Si", 0.6264, 0.9303, 0.6819], ["Si", 0.0563, 0.0111, 0.623], ["O", 0.1156, 0.1731, 0.324], ["O", 0.4324, 0.7938, 0.0583], ["O", 0.5689, 0.576, 0.7097], ["O", 0.3816, 0.5631, 0.1233], ["O", 0.5422, 0.2325, 0.7124], ["Si", 0.5975, 0.1458, 0.7965], ["Si", 0.5044, 0.1067, 0.0243], ["O", 0.8141, 0.2881, 0.009], ["Si", 0.6177, 0.7869, 0.49], ["Al", 0.5686, 0.0019, 0.3388], ["O", 0.5459, 0.6842, 0.4447], ["Si", 0.3459, 0.4452, 0.0617], ["O", 0.1141, 0.2753, 0.7242], ["Al", 0.8007, 0.8464, 0.4138], ["Si", 0.7529, 0.4503, 0.3285], ["O", 0.4022, 0.55, 0.3418], ["O", 0.191, 0.9665, 0.308], ["Si", 0.88, 0.6573, 0.2358], ["O", 0.9195, 0.0678, 0.6669], ["Si", 0.8909, 0.1792, 0.0324], ["O", 0.7638, 0.9118, 0.1725], ["O", 0.1409, 0.6659, 0.0229], ["O", 0.7122, 0.0015, 0.6114], ["Si", 0.5607, 0.4637, 0.967], ["O", 0.6239, 0.406, 0.0687], ["Si", 0.6522, 0.7772, 0.8655], ["O", 0.2782, 0.1065, 0.4641], ["Si", 0.1144, 0.686, 0.158], ["O", 0.4067, 0.2635, 0.5409], ["Si", 0.7107, 0.037, 0.1522], ["Si", 0.3466, 0.6227, 0.2445], ["O", 0.0018, 0.0202, 0.2197], ["O", 0.182, 0.5646, 0.8031], ["O", 0.5421, 0.5981, 0.9846], ["O", 0.4385, 0.4114, 0.9628], ["Si", 0.4179, 0.2776, 0.6757], ["Si", 0.4793, 0.8151, 0.186], ["O", 0.8158, 0.4972, 0.0505], ["O", 0.7957, 0.5311, 0.7055], ["O", 0.4875, 0.4946, 0.5272], ["O", 0.7478, 0.7579, 0.5151], ["O", 0.7991, 0.1791, 0.5199], ["Si", 0.362, 0.2348, 0.1899], ["O", 0.1454, 0.0626, 0.7084], ["O", 0.9794, 0.2956, 0.5392], ["O", 0.4009, 0.7422, 0.2623], ["O", 0.5531, 0.8537, 0.596], ["O", 0.9338, 0.5895, 0.8756], ["O", 0.3214, 0.2092, 0.7353], ["O", 0.336, 0.3638, 0.1614], ["Si", 0.1958, 0.1759, 0.774], ["Si", 0.8183, 0.0531, 0.5546], ["Si", 0.8679, 0.161, 0.7842], ["O", 0.8121, 0.0959, 0.0929], ["O", 0.2613, 0.1663, 0.1404], ["O", 0.3358, 0.652, 0.9146], ["O", 0.7006, 0.8247, 0.9828], ["O", 0.6686, 0.0809, 0.2744], ["O", 0.6958, 0.8463, 0.7636], ["Si", 0.9251, 0.5694, 0.7402], ["Si", 0.3947, 0.1687, 0.4406], ["O", 0.5592, 0.1772, 0.9234], ["Si", 0.2269, 0.6471, 0.7078], ["Si", 0.7169, 0.8024, 0.1149], ["O", 0.2111, 0.6371, 0.2407], ["O", 0.0017, 0.6195, 0.1869], ["O", 0.2318, 0.4708, 0.9925], ["O", 0.4139, 0.411, 0.7104], ["O", 0.519, 0.7631, 0.8604], ["O", 0.0765, 0.0454, 0.4961], ["O", 0.6094, 0.0254, 0.0611], ["O", 0.8977, 0.2807, 0.7435], ["O", 0.9262, 0.1307, 0.9027], ["O", 0.646, 0.4449, 0.8569], ["O", 0.381, 0.2324, 0.3246], ["Si", 0.8748, 0.2677, 0.4538], ["Si", 0.1681, 0.072, 0.3963], ["Al", 0.2526, 0.08, 0.0189], ["Si", 0.4537, 0.5233, 0.6562], ["O", 0.5576, 0.0209, 0.7608], ["O", 0.9911, 0.2071, 0.1221], ["O", 0.4806, 0.1962, 0.1289], ["O", 0.4825, 0.9378, 0.2376], ["O", 0.6238, 0.4907, 0.353], ["O", 0.9557, 0.6892, 0.6903], ["O", 0.8661, 0.9657, 0.4617], ["Si", 0.1181, 0.9449, 0.1905], ["Si", 0.0037, 0.1536, 0.2473], ["O", 0.8157, 0.6997, 0.1092], ["O", 0.7355, 0.1465, 0.7861], ["Si", 0.4522, 0.6998, 0.9593], ["Si", 0.7576, 0.3883, 0.0866], ["Si", 0.2176, 0.5893, 0.9345], ["Si", 0.0016, 0.3307, 0.6724], ["O", 0.0376, 0.8791, 0.6254], ["O", 0.8205, 0.5601, 0.298], ["O", 0.4971, 0.08, 0.4417], ["O", 0.8723, 0.7682, 0.3113]]}, "run_times": ["r²SCAN and HSE06 on the channel's crystal in our DFT code (8 atoms): 52 s on 16 vCPUs (AMD EPYC).", "melt, quench and vibrations of the glass with PET-MAD, 6 runs (118 atoms): 2,426 to 2,746 s each on 4 vCPUs (AMD EPYC).", "r²SCAN relaxation of the glass in our DFT code, 6 runs (118 atoms): 82 to 181 s each on 16 vCPUs (AMD EPYC, Intel Xeon).", "levels of the glass in our DFT code, once with HSE06 and twice with dielectric-dependent PBE0, 6 runs (118 atoms): 219 to 574 s each on 16 vCPUs (AMD EPYC, Intel Xeon).", "melt and quench of the insulator on the channel with PET-MAD, 10 runs (274 atoms): 882 to 1,905 s each on 16 vCPUs (AMD EPYC, Intel Xeon).", "r²SCAN relaxation of the stack in our DFT code, 10 runs (274 atoms): 274 to 834 s each on 16 vCPUs (AMD EPYC, Intel Xeon)."]}